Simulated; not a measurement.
{"formula": "WSeS", "space_group": "P-3m1", "property": "barrier to an ion's migration", "of": {"ion": "S", "charge": -2, "mechanism": "interstitial", "path": "the easiest"}, "method": {"name": "a search for hops in the learned potential PET-MAD, which gave no path to be calculated in r²SCAN+rVV10", "program": "UPET 0.3.1 and ASE 3.30", "known_error": "For insulators' own interstitials we have compared only four barriers with measurements, and plain r²SCAN was 0.2 to 0.4 eV too low for F in three fluorites, and 0.06 for Ag in AgBr."}, "notes": ["Within one search, any second potential only recalculates the energies, with no atom moved, and its figures aren't given here.", "The values leave out spin–orbit coupling."], "caution": "The crystal's structure or ground state is in some doubt; see the notes after the results.", "values": {"barrier_eV": null}, "structure": {"cell": {"a": 3.234, "c": 12.83}, "sites": [["W", "2d", "1/3", "2/3", 0.2402], ["Se", "2d", "1/3", "2/3", 0.6274], ["S", "2d", "1/3", "2/3", 0.879]], "relaxed_in": "r²SCAN+rVV10", "starting_structure": "a calculated one from the Materials Project"}, "ground_state": {"method": "r²SCAN+rVV10", "program": "our DFT code", "energy_above_hull_meV_per_atom": 11, "magnetic_order": "none"}, "notes_on_the_results": {"notes": ["No barrier is given, since in the learned potential PET-MAD the atoms round the interstitial rearrange too far for it to be followed from site to site, which can be a sign that the crystal itself is unstable. That rests on structures that the potential relaxed and DFT didn't.", "The remaining notes are on the crystal's structure and ground state.", "Only estimates put some other structures of this formula higher, so one may still be lower. They rest on stored DFT results in VASP's r²SCAN+rVV10, shifted by a fit to the scale of our DFT code's r²SCAN+rVV10. Only the shift depends on structures that a learned potential relaxed.", "At its size, the gap in r²SCAN+rVV10 is typically 20 to 40% too narrow, by our tests, and can be under half the real one."]}, "run_times": {"this_property": ["The learned potential PET-MAD, relaxations and nudged elastic bands for an interstitial's hops, unfinished (55 atoms): 74 s on 16 vCPUs (AMD EPYC)."]}}